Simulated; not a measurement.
{"formula": "C11H10O2", "space_group": "P-1", "property": "relaxed structure and formation energy", "method": {"name": "r²SCAN+rVV10", "program": "dft", "known_error": "On molecular and organic crystals with hydrogen in our tests, none with a Hubbard U, it put 14 formation energies 0.1 eV per atom below their measured enthalpies, and made volumes 5% too small, on average. Its competing phases and elements may have used any of our builds. Put on one zero, their energies agreed within 0.13 meV per atom in nine of ten, but about one magnetic run in fifty ended in another state."}, "notes": ["The hull is built from a list of measured and predicted phases of these elements, in the same method. Most of those were relaxed by a learned potential and then loosely by DFT, which in a few left the potential's cell as it was.", "The formation energy leaves out zero-point energy, which matters with so much hydrogen.", "The cohesive energy is relative to free atoms, and not to free molecules.", "An organic compound can lie far above the hull and still keep, since its bonds change only over high barriers.", "The groups are judged by their atoms' distances, and leave out bonds to metals.", "A label such as C1 counts that element's sites, in the structure's order.", "The formation energy is relative to graphite, H₂ molecules and O₂ molecules.", "Our list of phases has no other structure of this formula, so none was compared.", "In a crystal of molecules, the gap in r²SCAN+rVV10 was typically 35 to 45% narrower than by G₀W₀ in our tests."], "values": {"formation_energy_eV_per_atom": -0.204, "energy_above_hull_meV_per_atom": 159, "cohesive_energy_eV_per_atom": 5.15, "band_gap_eV": 2.82, "gap_is_direct": false, "least_direct_gap_eV": 2.85, "density_g_per_cm3": 1.4, "volume_Å3_per_atom": 9.0, "magnetic_order": "none", "covalent_groups_of_non_metals_per_formula_unit": {"C11H10O2": 1}, "dimensions_of_bonding": 0, "is_polar": false, "nearest_neighbours_Å": {"C–H": 1.08, "C–O": 1.22, "C–C": 1.36}, "neighbours": {"C1 and C11": "3 H at 1.09 to 1.10 Å and 1 C at 1.49 to 1.50 Å", "C2, C8 and C10": "3 C at 1.36 to 1.50 Å", "C3, C4, C6 and C9": "1 H at 1.08 to 1.09 Å and 2 C at 1.36 to 1.43 Å (C–C–C 120 to 123°)", "C5": "1 O at 1.36 Å and 2 C at 1.39 and 1.40 Å", "C7": "2 O at 1.22 and 1.38 Å and 1 C at 1.43 Å", "H1, H2, H3, H4, H5, H6, H7, H8, H9 and H10": "1 C at 1.08 to 1.10 Å", "O1": "2 C at 1.36 and 1.38 Å (122° apart)", "O2": "1 C at 1.22 Å"}, "lowest_mixture_of_other_formulas": [{"formula": "C", "share_of_atoms": 0.413}, {"formula": "CH4", "space_group": "I-43m", "share_of_atoms": 0.326, "formation_energy_eV_per_atom": -0.258, "structure_is_from": "the Materials Project"}, {"formula": "H2O", "space_group": "R-3", "share_of_atoms": 0.261, "formation_energy_eV_per_atom": -1.067, "structure_is_from": "the Materials Project"}], "energy_above_that_mixture_meV_per_atom": 159}, "measured": ["Measured at 150 K: a = 7.012 Å, b = 7.385 Å, c = 9.902 Å, α = 95.81°, β = 106.50° and γ = 110.68° (Seth et al., Crystal Growth & Design, 2011; COD 4501018). The relaxed volume is 7.6% smaller. In the measured cell, the relaxed fractional coordinates put every atom but H within 0.11 Å of its measured place, and every H within 0.25 Å. A measured place of H is often rough, above all where it was found with X-rays, which hardly see H and put it too near the atom that it is bonded to.", "Measured: volume 9.74 Å³/atom (150 K, diffraction)."], "structure": {"cell": {"a": 6.716, "b": 7.186, "c": 9.749, "alpha": 96, "beta": 106.78, "gamma": 109.45}, "sites": [["C", "2i", 0.0046, 0.2368, 0.3994], ["C", "2i", 0.1012, 0.8698, 0.7592], ["C", "2i", 0.1058, 0.7609, 0.8687], ["C", "2i", 0.1967, 0.0825, 0.8], ["C", "2i", 0.205, 0.8625, 0.0155], ["C", "2i", 0.2937, 0.182, 0.9458], ["C", "2i", 0.2915, 0.8294, 0.2656], ["C", "2i", 0.3016, 0.0742, 0.0582], ["C", "2i", 0.3942, 0.0453, 0.3103], ["C", "2i", 0.4011, 0.1668, 0.2124], ["C", "2i", 0.4903, 0.6089, 0.7358], ["H", "2i", 0.029, 0.5969, 0.8413], ["H", "2i", 0.0795, 0.4, 0.4116], ["H", "2i", 0.1191, 0.796, 0.5448], ["H", "2i", 0.1363, 0.1856, 0.4559], ["H", "2i", 0.1918, 0.1687, 0.7148], ["H", "2i", 0.3635, 0.3461, 0.9753], ["H", "2i", 0.3486, 0.5491, 0.7744], ["H", "2i", 0.3915, 0.463, 0.222], ["H", "2i", 0.4282, 0.5659, 0.6163], ["H", "2i", 0.4694, 0.1096, 0.4274], ["O", "2i", 0.2027, 0.7453, 0.1167], ["O", "2i", 0.2749, 0.7105, 0.3463]], "relaxed_in": "r²SCAN+rVV10", "before_relaxation": {"source": "a measured one from the Crystallography Open Database", "space_group": "P-1", "cell": {"a": 7.012, "b": 7.385, "c": 9.902, "alpha": 95.81, "beta": 106.5, "gamma": 110.68}, "sites": [["C", "2i", 0.0091, 0.2404, 0.3927], ["C", "2i", 0.0983, 0.8673, 0.7639], ["C", "2i", 0.1036, 0.7648, 0.8722], ["C", "2i", 0.1946, 0.0745, 0.8027], ["C", "2i", 0.2033, 0.8655, 0.0152], ["C", "2i", 0.2923, 0.1738, 0.9446], ["C", "2i", 0.2942, 0.8361, 0.262], ["C", "2i", 0.3012, 0.0724, 0.0561], ["C", "2i", 0.3964, 0.0487, 0.3035], ["C", "2i", 0.4014, 0.1647, 0.2086], ["C", "2i", 0.4899, 0.6132, 0.7423], ["H", "2i", 0.0396, 0.6267, 0.849], ["H", "2i", 0.0665, 0.3811, 0.3994], ["H", "2i", 0.0957, 0.7933, 0.5592], ["H", "2i", 0.1249, 0.202, 0.4379], ["H", "2i", 0.1923, 0.1463, 0.7307], ["H", "2i", 0.354, 0.312, 0.9672], ["H", "2i", 0.3713, 0.564, 0.7775], ["H", "2i", 0.4072, 0.4433, 0.2206], ["H", "2i", 0.4362, 0.5766, 0.6386], ["H", "2i", 0.4624, 0.1087, 0.4015], ["O", "2i", 0.2016, 0.7513, 0.1165], ["O", "2i", 0.2827, 0.7232, 0.342]]}}, "notes_on_the_results": {"notes": ["DFT reaches this structure both by itself and after a learned potential has taken the relaxation's first steps. No distortion of lower symmetry was looked for, except any that an order of spins or orbitals brings, so the crystal may be unstable against one.", "Its volume ends 8% smaller than in the measured structure from which it began. The calculation leaves out thermal and zero-point expansion.", "The strongest bonds, judged by their lengths, form separate C₁₁H₁₀O₂ groups, and the shortest contact between those is H–H at 2.25 Å. Between atoms other than H it is C–O at 3.33 Å.", "No moments survive from a start with parallel spins.", "The band gap is indirect, from Γ to the zone-boundary point k = (0, 0, 0.5). The least direct gap lies at Γ. Here k is in the reciprocal axes of the conventional cell."]}, "run_times": {"relaxation_and_ground_state": ["The learned potential PET-MAD, first guess at the structure, which DFT may not use (46 atoms): 24 s on 4 vCPUs (AMD EPYC).", "r²SCAN+rVV10 single point, 2 runs (46 atoms, 24 k-points, spin-polarised): 15 to 20 s each on 16 vCPUs (Intel Xeon).", "r²SCAN+rVV10 relaxation, 5 runs (46 atoms): from 12 s (24 k-points, 2 steps) to 35 s (24 k-points, 16 steps) on 16 vCPUs, summing to 1.9 min.", "r²SCAN+rVV10 single point with band energies, 2 runs (46 atoms, 24 k-points): 11 s (bands at 14 k-points) and 48 s (bands at 116 k-points) on 16 vCPUs (Intel Xeon).", "Together these used 57 vCPU-minutes."]}}